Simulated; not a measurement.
{"material": "amorphous Sr₀.₅Ta₀.₅O₁.₀₇N₀.₄₆ on 4H-SiC", "family": "amorphous insulators on GaN and silicon carbide", "design": {"channel": "4H-SiC", "host": "Ta", "guest": "Sr", "share": 0.5, "nitrogen": 0.3}, "what": "one cell of amorphous Sr₀.₅Ta₀.₅O₁.₀₇N₀.₄₆", "formula": "Sr20Ta20N18O43", "method": "Quenched from the melt with the learned potential PET-MAD, which also gave the vibrations, and relaxed with its cell in r²SCAN (our DFT code). The gap with vibrations is from one snapshot, so its difference from the gap at rest is noisy. A gap is at Γ. It passes over one filled level for every 20 anions, and up to as many empty ones that are spread over fewer than ten atoms. The optical permittivity is from r²SCAN in VASP.", "check_against_measurements": {"summary": "Barriers for holes were compared with 18 photoemission values from three groups, mostly of simple oxides on GaN. A change of insulator within one group's values was 0.63 eV off, against 1.03 eV for predicting no change, but among the metal oxides alone it was hardly better than predicting no change. Barriers for electrons failed the same check (1.6 eV off, no better than no change), and oxynitrides, the interface's own dipole and the other properties are unchecked.", "properties": {"barrier for holes": {"bar": "missed, with an error in a change of 0.63 eV, where 0.5 was allowed and predicting no change gives 1.03", "least_change_taken_as_resolved": "0.65 eV"}}, "failed": {"barrier for electrons": "an error in a change of 1.63 eV, against a bar of 0.50 and 1.60 for predicting no change"}}, "known_limit": "Against 12 measured cases on GaN and SiC, ten of this method's conduction edges were within about 0.8 eV, as often high as low. MgO's was about 3 eV too low, and that of an oxide of Al and Ti 1.5 eV too high. So a change in the barrier for electrons between insulators was no better than predicting none.", "caveats": ["By our own rule, a cell is partly crystallised if its cations' strongest Bragg peak is over half a perfect crystal's. Glassy ones have 0.15 to 0.4 of it, and some lie between.", "The hybrid's gaps of these glasses can miss those of real films by about 2 eV either way. Silica's is 9.9 eV against a measured 8.9 (Afanas'ev and Stesmans, 2000), and MgO's barriers on GaN are 2.3 eV for holes and 0.1 for electrons, against a measured 1.2 and 2.8 (Supardan and colleagues, 2019)."], "quench_ps": 13.8, "partly_crystallised": false, "density_g_cm3": 5.934, "optical_permittivity_zz": 3.814, "gap_ev": {"r2scan": 3.129, "hse06": 3.926, "dielectric_dependent_pbe0": 4.77, "dielectric_dependent_pbe0_with_vibrations": 4.561}, "cations": {"Sr": {"anions_around": 6.15, "median_bond_angstrom": 2.585}, "Ta": {"anions_around": 4.85, "median_bond_angstrom": 1.927}}, "largest_force_left_ev_angstrom": 0.047, "structure_from_learned_potential": {"lattice_angstrom": [[12.216, 0.0, 0.0], [0.0, 12.216, 0.0], [0.0, 0.0, 12.216]], "sites_fractional": [["O", 0.691, 0.4205, 0.4393], ["Sr", 0.2843, 0.2851, 0.6028], ["Sr", 0.7509, 0.7368, 0.6801], ["O", 0.7766, 0.5692, 0.2943], ["Sr", 0.8609, 0.1036, 0.0724], ["N", 0.0058, 0.5666, 0.6674], ["O", 0.1809, 0.4455, 0.6714], ["Sr", 0.9844, 0.9232, 0.2547], ["O", 0.7806, 0.995, 0.2514], ["O", 0.2392, 0.9375, 0.9302], ["Ta", 0.8427, 0.3626, 0.0005], ["N", 0.7613, 0.5169, 0.6336], ["O", 0.9132, 0.3359, 0.6515], ["O", 0.9683, 0.9561, 0.4444], ["Ta", 0.6203, 0.8928, 0.898], ["Sr", 0.6036, 0.0649, 0.5969], ["O", 0.1431, 0.5774, 0.4573], ["O", 0.334, 0.7492, 0.1586], ["Sr", 0.3219, 0.9385, 0.348], ["O", 0.8849, 0.7617, 0.2836], ["N", 0.711, 0.2797, 0.0279], ["Sr", 0.1049, 0.4383, 0.2911], ["N", 0.6103, 0.1839, 0.2897], ["Ta", 0.072, 0.4785, 0.5451], ["N", 0.3567, 0.1605, 0.3035], ["O", 0.8382, 0.4887, 0.092], ["O", 0.0536, 0.0352, 0.1141], ["O", 0.8262, 0.7073, 0.0709], ["O", 0.2409, 0.5538, 0.2031], ["O", 0.4217, 0.4188, 0.6661], ["Ta", 0.8712, 0.972, 0.5612], ["Ta", 0.1738, 0.69, 0.1777], ["Ta", 0.3432, 0.9524, 0.6081], ["N", 0.5801, 0.0089, 0.8012], ["O", 0.8523, 0.2231, 0.2831], ["O", 0.1817, 0.3022, 0.1625], ["O", 0.461, 0.3829, 0.344], ["Ta", 0.8854, 0.9853, 0.8034], ["O", 0.8309, 0.6117, 0.8307], ["Sr", 0.3189, 0.758, 0.8992], ["Ta", 0.4795, 0.7986, 0.1457], ["O", 0.4947, 0.2221, 0.5189], ["N", 0.2961, 0.5536, 0.8477], ["N", 0.9231, 0.8777, 0.6739], ["Ta", 0.1227, 0.0221, 0.9764], ["Sr", 0.3556, 0.103, 0.8618], ["N", 0.8525, 0.3736, 0.8456], ["Ta", 0.7495, 0.1233, 0.3278], ["Ta", 0.3917, 0.4337, 0.8142], ["Sr", 0.1368, 0.3348, 0.9607], ["O", 0.1451, 0.1492, 0.9016], ["Ta", 0.3101, 0.2235, 0.1649], ["Ta", 0.649, 0.1349, 0.8786], ["O", 0.1401, 0.7326, 0.039], ["Sr", 0.7156, 0.388, 0.2453], ["O", 0.7303, 0.9101, 0.5409], ["O", 0.0594, 0.5071, 0.8905], ["Ta", 0.5565, 0.34, 0.0099], ["Ta", 0.7949, 0.5297, 0.4746], ["O", 0.7825, 0.882, 0.8584], ["N", 0.0085, 0.9508, 0.8918], ["N", 0.9379, 0.466, 0.4499], ["N", 0.5219, 0.1902, 0.9498], ["Ta", 0.8769, 0.4971, 0.7351], ["Sr", 0.7032, 0.8096, 0.3589], ["O", 0.0296, 0.6074, 0.1983], ["O", 0.3113, 0.0945, 0.6636], ["Sr", 0.6723, 0.6048, 0.9747], ["O", 0.3065, 0.1058, 0.0723], ["Sr", 0.0728, 0.7649, 0.4726], ["Sr", 0.1332, 0.8936, 0.7293], ["Ta", 0.481, 0.2373, 0.3683], ["Sr", 0.4345, 0.5186, 0.2079], ["Sr", 0.5327, 0.0649, 0.1227], ["Sr", 0.6043, 0.3786, 0.6146], ["N", 0.5335, 0.437, 0.8905], ["N", 0.2223, 0.901, 0.5293], ["N", 0.8296, 0.1253, 0.873], ["O", 0.7738, 0.1158, 0.4775], ["Sr", 0.9415, 0.2509, 0.4821], ["O", 0.59, 0.4548, 0.1128], ["N", 0.6811, 0.2224, 0.7362], ["Ta", 0.148, 0.5598, 0.7812], ["N", 0.5031, 0.868, 0.0102], ["N", 0.8918, 0.0957, 0.665], ["O", 0.1364, 0.7142, 0.7931], ["O", 0.3131, 0.3072, 0.8467], ["Sr", 0.9696, 0.7225, 0.9229], ["O", 0.4582, 0.9577, 0.5046], ["O", 0.9583, 0.2779, 0.045], ["O", 0.4186, 0.3199, 0.1094], ["O", 0.3452, 0.868, 0.7357], ["Ta", 0.8353, 0.2318, 0.749], ["O", 0.5046, 0.9034, 0.2532], ["O", 0.7733, 0.6842, 0.4859], ["Ta", 0.8742, 0.6374, 0.1964], ["O", 0.6786, 0.0195, 0.9976], ["O", 0.6098, 0.7527, 0.8372], ["O", 0.1475, 0.8009, 0.2843], ["O", 0.123, 0.3374, 0.4843], ["O", 0.5702, 0.681, 0.1675]]}, "structure_after_r2scan": {"lattice_angstrom": [[12.14, -0.596, -0.06], [-0.596, 11.869, -0.381], [-0.06, -0.381, 12.301]], "sites_fractional": [["O", 0.6997, 0.4176, 0.433], ["Sr", 0.3091, 0.3115, 0.5554], ["Sr", 0.7601, 0.7333, 0.6702], ["O", 0.7846, 0.5752, 0.2973], ["Sr", 0.8535, 0.0786, 0.0799], ["N", 0.0417, 0.5888, 0.6422], ["O", 0.2178, 0.4788, 0.6354], ["Sr", 0.0303, 0.9446, 0.2761], ["O", 0.7653, 0.9936, 0.2541], ["O", 0.2568, 0.9642, 0.9727], ["Ta", 0.8312, 0.3474, 0.9951], ["N", 0.7899, 0.523, 0.6264], ["O", 0.9271, 0.3511, 0.6657], ["O", 0.9465, 0.9922, 0.4534], ["Ta", 0.6492, 0.8904, 0.9102], ["Sr", 0.5886, 0.0433, 0.6018], ["O", 0.1791, 0.5739, 0.4141], ["O", 0.3484, 0.6954, 0.1691], ["Sr", 0.3186, 0.9147, 0.3339], ["O", 0.9092, 0.7722, 0.2705], ["N", 0.6744, 0.2857, 0.0176], ["Sr", 0.041, 0.3908, 0.2527], ["N", 0.6215, 0.1909, 0.2864], ["Ta", 0.1067, 0.4894, 0.5163], ["N", 0.3707, 0.1311, 0.3038], ["O", 0.8176, 0.4782, 0.093], ["O", 0.0027, 0.9538, 0.0817], ["O", 0.834, 0.7007, 0.0604], ["O", 0.1992, 0.5072, 0.1391], ["O", 0.4466, 0.4221, 0.6753], ["Ta", 0.8539, 0.9846, 0.571], ["Ta", 0.18, 0.6659, 0.1573], ["Ta", 0.2974, 0.9772, 0.5897], ["N", 0.6061, 0.9838, 0.8029], ["O", 0.8784, 0.2197, 0.2987], ["O", 0.2208, 0.3071, 0.2415], ["O", 0.4469, 0.3696, 0.382], ["Ta", 0.907, 0.0208, 0.812], ["O", 0.8757, 0.6417, 0.8139], ["Sr", 0.3289, 0.7969, 0.8877], ["Ta", 0.495, 0.7725, 0.1471], ["O", 0.5087, 0.2025, 0.5181], ["N", 0.3172, 0.5817, 0.8326], ["N", 0.903, 0.9009, 0.6903], ["Ta", 0.13, 0.0259, 0.0142], ["Sr", 0.3044, 0.1241, 0.8344], ["N", 0.8405, 0.4094, 0.8559], ["Ta", 0.7526, 0.1281, 0.3341], ["Ta", 0.3956, 0.4494, 0.8158], ["Sr", 0.1443, 0.3748, 0.9794], ["O", 0.176, 0.1815, 0.031], ["Ta", 0.2806, 0.1807, 0.187], ["Ta", 0.638, 0.14, 0.8787], ["O", 0.1521, 0.7246, 0.0313], ["Sr", 0.6797, 0.401, 0.2345], ["O", 0.7166, 0.8976, 0.5427], ["O", 0.068, 0.486, 0.8411], ["Ta", 0.5204, 0.3236, 0.0073], ["Ta", 0.8181, 0.5306, 0.4673], ["O", 0.821, 0.9261, 0.9111], ["N", 0.0524, 0.0176, 0.8675], ["N", 0.9564, 0.4725, 0.4392], ["N", 0.4958, 0.1811, 0.9049], ["Ta", 0.9118, 0.5147, 0.7249], ["Sr", 0.7283, 0.7993, 0.3494], ["O", 0.0217, 0.5958, 0.193], ["O", 0.2811, 0.1307, 0.6322], ["Sr", 0.7091, 0.5835, 0.933], ["O", 0.1884, 0.039, 0.1821], ["Sr", 0.0448, 0.7235, 0.4197], ["Sr", 0.0912, 0.8401, 0.6854], ["Ta", 0.4917, 0.2255, 0.3724], ["Sr", 0.3632, 0.4805, 0.2491], ["Sr", 0.5193, 0.0575, 0.124], ["Sr", 0.6199, 0.3718, 0.611], ["N", 0.5204, 0.4476, 0.9142], ["N", 0.1802, 0.8998, 0.5069], ["N", 0.8404, 0.1714, 0.8924], ["O", 0.7595, 0.1149, 0.4852], ["Sr", 0.9546, 0.2382, 0.5026], ["O", 0.51, 0.4098, 0.143], ["N", 0.6771, 0.2205, 0.7389], ["Ta", 0.1686, 0.5734, 0.7636], ["N", 0.5241, 0.8396, 0.0112], ["N", 0.8859, 0.1176, 0.6756], ["O", 0.1485, 0.7237, 0.8118], ["O", 0.2931, 0.3304, 0.851], ["Sr", 0.9787, 0.7741, 0.9432], ["O", 0.4239, 0.9546, 0.5082], ["O", 0.9581, 0.3059, 0.0678], ["O", 0.3968, 0.2157, 0.0901], ["O", 0.2938, 0.918, 0.7282], ["Ta", 0.8315, 0.2522, 0.7591], ["O", 0.4945, 0.8978, 0.2426], ["O", 0.8346, 0.6939, 0.4823], ["Ta", 0.8752, 0.6352, 0.185], ["O", 0.6705, 0.0418, 0.0061], ["O", 0.6589, 0.7476, 0.8397], ["O", 0.1591, 0.7825, 0.2667], ["O", 0.1275, 0.3368, 0.4721], ["O", 0.6053, 0.6963, 0.1988]]}, "run_times": ["r²SCAN and HSE06 on the channel's crystal in our DFT code (8 atoms): 8 s on 16 vCPUs (Intel Xeon).", "melt, quench and vibrations of the glass with PET-MAD, 6 runs (101 atoms): 1,736 to 1,939 s each on 4 vCPUs (AMD EPYC).", "r²SCAN relaxation of the glass in our DFT code, 6 runs (101 atoms): 140 to 644 s each on 16 vCPUs (AMD EPYC, Intel Xeon).", "levels of the glass in our DFT code, once with HSE06 and twice with dielectric-dependent PBE0, 6 runs (101 atoms): 223 to 635 s each on 16 vCPUs (AMD EPYC, Intel Xeon).", "melt and quench of the insulator on the channel with PET-MAD, 10 runs (274 atoms): 1,279 to 1,775 s each on 16 vCPUs (AMD EPYC).", "r²SCAN relaxation of the stack in our DFT code, 10 runs (370 atoms): 214 to 928 s each on 16 vCPUs (AMD EPYC, Intel Xeon)."]}